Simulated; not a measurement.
{"formula": "Cu", "space_group": "Im-3m", "property": "optical response and colour of a metal", "method": {"name": "r²SCAN", "program": "dft", "known_error": "In our tests on 21 metals, its reflectance near 633 nm missed the measured one by 4 percentage points in the median, but by 19 to 28 in copper, TiN and AuAl₂, and in an earlier test by 38 in VN."}, "notes": ["The spectrum is that of independent particles, without local fields or spin–orbit coupling. The free electrons' damping isn't calculated, but taken as 0.1 eV. The transitions between bands are smeared by 0.1 eV, and their lifetimes, which would smooth peaks and dips, are left out.", "A reflectance is a flat surface's at normal incidence, and the colour is that of its mirror reflection in daylight. They and ε are means over polarisations. The film is free-standing and has that mean ε, and the sunlight is AM1.5G. The sphere is far smaller than the wavelength, and a value for a range is a mean over photon energy.", "r²SCAN puts the filled d bands of Cu too high, so any transitions from them begin too low, in a true metal by some tenths of an eV.", "The lowest plasmon is taken as the first energy at which ε₁ rises through zero with an ε₂ under 2, or under 5 if that zero is sharp. The strongest peak of energy loss can lie far higher. Over 8 eV ε₁ often grazes zero, so the plasmon can be many eV wide, and another zero could have counted. Its energy hasn't been tested against measurement."], "caution": "The crystal's structure or ground state is in some doubt; see the notes after the results.", "structure": {"cell": {"a": 2.842}, "sites": [["Cu", "2a", 0, 0, 0]], "relaxed_in": "r²SCAN", "starting_structure": "a calculated one from the Open Quantum Materials Database"}, "values": {"unscreened_plasma_energy_of_free_electrons_eV": 9.33, "lowest_plasmon_eV": 12.51, "interband_onset_eV": 1.46, "reflectance_percent": {"450 nm": 63, "550 nm": 70, "633 nm": 75, "650 nm": 78}, "permittivity_at_633_nm": {"ε1": -12, "ε2": 7.8}, "interband_ε2": {"0.5 eV": 0.0, "0.75 eV": 0.0, "1 eV": 0.0, "1.25 eV": 0.04, "1.5 eV": 1.5, "2 eV": 7.0, "3 eV": 5.6, "5 eV": 7.2}, "plasmonic_quality_−ε1/ε2_at_633_nm": 1.5, "colour_CIELAB": {"L*": 87, "a*": 1, "b*": 6, "C*": 6}, "sunlight_absorbed_by_an_opaque_piece_percent": 18, "daylight_through_a_10_nm_film_percent": 39, "absorption_of_a_small_sphere_in_water_um2_per_um3": {"400 to 700 nm": 27, "700 to 1350 nm": 1.3}, "mean_interband_ε2_from_800_to_2500_nm": 0.21}, "measured": ["Measured on Cu (Fm-3m): plasma energy 8.8 eV (by fitting optical data).", "Measured on Cu (Fm-3m): plasma energy 9.3 eV (bulk, Drude parameter).", "Measured on Cu (Fm-3m): plasma energy 9.3 eV (optical constants)."], "ground_state": {"method": "r²SCAN", "program": "dft", "energy_above_hull_meV_per_atom": 35, "magnetic_order": "none"}, "notes_on_the_results": {"notes": ["The mean ε₁ first rises through zero at 4.53 eV, but with an ε₂ of 3.3 that is too damped to count as a plasmon. With such a loss a zero counts only if its width is under a fifth of its energy, and this one's width is 1.01 eV. The lowest zero that is sharp, or has little loss, is the plasmon at 12.51 eV.", "Up to 8 eV, the mean ε₂ of the transitions between bands has local peaks of 7.8 at 2.2 eV and 7.7 at 5.2 eV. It first reaches 1 at 1.46 eV. A clear window, in which it stays under 1 just above the plasmon, is looked for only where the plasmon lies under 5 eV.", "Between 0.5 and 5 eV, a small sphere of it in water absorbs with its most prominent peak at 4.15 eV, where its cross-section for each volume is 90 μm² per μm³ and ε is −1.6 + 4.0i. The sphere's plasmon needs ε₁ near −3.5 and a small ε₂.", "The remaining notes are on the crystal's structure and ground state.", "Another structure of this formula, a measured one (COD 9013014) in space group Fm-3m, lies 35 meV per atom below the crystal."]}, "run_times": {"this_property": ["r²SCAN single point with independent-particle optics (1 atom, 18×18×18 k-mesh, 15 bands, k·p interpolation between the k-points): 27 s on 4 vCPUs (Intel Xeon)."]}}